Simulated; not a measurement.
{"formula": "TaAl3", "space_group": "I4/mmm", "property": "relaxed structure and ground state", "method": {"name": "r²SCAN-L", "program": "VASP 6.6.1", "in_general": "The crystal is relaxed with density functional theory in VASP, a plane-wave PAW code, using r²SCAN-L, a meta-GGA functional that takes the density's Laplacian in place of the orbitals' kinetic energy, with spin. DFT starts from a learned potential's guess (PET-MAD or PET-OMat) where that lies near the starting structure, and from the starting structure too where the guess goes far. A few collinear magnetic orders are tried wherever a moment survives, and the relaxation keeps the starting symmetry unless such an order lowers it. All this is at 0 K, for perfectly ordered crystals, without zero-point energy, spin–orbit coupling, a Hubbard U or long-range dispersion forces. VASP gives the energies, forces and stresses, and our own optimiser moves the atoms and the cell, with the stress corrected for the finite cutoff. With moments it converges badly in VASP at these settings. In our tests on 16 small magnets a tenth of its runs failed, and only four crystals had a result after four or more hours on 16 CPUs. Four elements that it doesn't take here converged in it to energies that seem too low by over 0.1 eV per atom, and a compound could do the same.", "caveats": ["In our tests this functional took one or more elements, which it isn't run on, to energies that seem too low by over 0.1 eV per atom. A compound could do the same."]}, "values": {"volume_Å3_per_atom": 15.58, "density_g_per_cm3": 6.98, "formation_energy_eV_per_atom": -0.353, "band_gap_eV": 0.0, "magnetic_order": "none"}, "structure": {"cell": {"a": 3.832, "c": 8.491}, "sites": [["Ta", "2a", 0, 0, 0], ["Al", "2b", 0, 0, 0.5], ["Al", "4d", 0, 0.5, 0.25]], "relaxed_in": "r²SCAN-L", "starting_structure": "a measured one from the Crystallography Open Database", "before_relaxation": {"space_group": "I4/mmm", "cell": {"a": 3.841, "c": 8.54}, "sites": [["Ta", "2a", 0, 0, 0], ["Al", "2b", 0, 0, 0.5], ["Al", "4d", 0, 0.5, 0.25]]}}, "measured": ["Measured at an unlisted temperature: a = 3.841 Å and c = 8.540 Å (Condron et al., Inorganic Chemistry, 2003; COD 4312726). The relaxed volume is 1.0% smaller."], "notes_on_the_results": {"notes": ["Relaxed TaAl₃: space group I4/mmm, 4 atoms in the primitive cell, 15.58 Å³ per atom, 6.98 g/cm³", "Neighbours: Ta has 12 Al (4 at 2.71 and 8 at 2.86 Å) [cuboctahedron]. Al1 has 4 Ta at 2.71 Å and 8 Al at 2.86 Å [cuboctahedron]. Al2 has 8 Al (4 at 2.71 and 4 at 2.86 Å) and 4 Ta at 2.86 Å [cuboctahedron]. The shortest Ta–Ta distance is 3.83 Å.", "Formation energy: −0.353 eV per atom, from bcc Ta (space group Im-3m) and fcc Al (space group Fm-3m).", "Magnetism: no moments survive from a start with parallel spins.", "Band gap (r²SCAN-L): none, as the valence and conduction bands overlap, by at least 0.47 eV. The density of states at the Fermi level, averaged over about 0.1 eV, is 0.17 per eV per atom."]}, "run_times": {"this_calculation": ["VASP, r²SCAN-L single point (4 atoms, 75 k-points, spin-polarised, light settings): 9.6 min on 4 vCPUs (AMD EPYC).", "The learned potential PET-OMat, finite-difference Hessian to precondition DFT's relaxation, 2 runs (4 atoms): 7 to 10 s each on 4 vCPUs.", "VASP, r²SCAN-L relaxation (4 atoms, 400 k-points, 3 steps): 3.6 min on 4 vCPUs (AMD EPYC).", "VASP, r²SCAN-L relaxation (4 atoms, 2,025 k-points, 3 steps): 3.8 min on 16 vCPUs (AMD EPYC).", "VASP, r²SCAN-L single point with band energies (4 atoms, 800 k-points, bands at 745 k-points): 5.2 min on 4 vCPUs (AMD EPYC).", "Together these used 2.3 vCPU-hours."]}}